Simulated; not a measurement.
{"formula": "YOF", "space_group": "F-43m", "property": "lattice thermal conductivity", "of": {"temperature_K": 600}, "method": {"name": "the phonons' Boltzmann equation with three-phonon, four-phonon and isotope scattering, and wave-like tunnelling between branches, on forces from r²SCAN", "program": "The DFT code, phono3py 4.13 and FourPhonon 1.3, with our own scripts for the force constants", "known_error": "In our test of r²SCAN near 300 K on 7 crystals with such strongly damped phonons, it was typically a factor of 1.4 from the measured value, and mostly too low."}, "notes": ["The crystal is taken as perfectly ordered, and any mixing of its elements on one kind of site, as in a solid solution, would usually lower the conductivity, and greatly if their masses differ widely.", "The conductivity is a mean over directions, for the perfect lattice as it is at 0 K, whether or not that survives to this temperature.", "The force constants were fitted to the forces in 78 randomly displaced supercells, with Born charges found by perturbation theory with r²SCAN.", "The strongest bonds set the cubic forces' share, which says little of a loosely held atom.", "The carriers' medians are weighted by the heat that each mode carries, and that of the free path needn't be the product of the other two. These medians follow whichever modes still carry the heat, so more scattering can raise them.", "Branches are counted from the lowest at each wavevector.", "The phonons' mesh has 4,913 wavevectors, and a listed mode's share of the heat is that of all its equivalent wavevectors together. The modes nearest Γ also stand for the longer waves that the mesh misses, so their shares, and those of the lowest frequencies, depend on the mesh.", "Tunnelling between branches is in the conductivity, and is left out of the shares of the heat and of the medians.", "The grains' walls are taken to scatter every phonon.", "Wavevectors q are in the reciprocal axes of the conventional cell.", "The remaining notes are on the crystal's structure and ground state.", "The gap in r²SCAN is typically 20 to 30% too narrow, by our tests."], "caution": "Some of these results are doubtful; see the notes after them.", "values": {"conductivity_W_per_m_K": 6.6, "isotopically_pure_conductivity_W_per_m_K": 6.6, "conductivity_in_100_nm_grains_W_per_m_K": 5.3, "frequency_below_which_heat_is_carried_in_100_nm_grains_cm-1": {"50%": 140, "90%": 331}, "percent_of_heat_by_the_lowest_three_branches_in_100_nm_grains": 75, "lattice_thermal_diffusivity_mm2_per_s": 2.2, "isochoric_heat_capacity_MJ_per_m3_K": 3.03, "heat_carriers": {"median_free_path_nm": 9.0, "median_speed_km_per_s": 3.8, "median_lifetime_ps": 2.1, "percent_of_heat_capacity_that_carries_half_the_heat": 2.0}, "frequency_below_which_heat_is_carried_cm-1": {"50%": 111, "90%": 322}, "percent_of_heat_by_frequency_cm-1": {"0 to 50": 21, "50 to 100": 24, "100 to 150": 17, "150 to 200": 13, "200 to 250": 5, "250 to 300": 5, "300 to 350": 9, "over 350": 5}, "percent_of_heat_by_branch": {"1": 18, "2": 31, "3": 32, "4": 2, "5": 5, "6": 9, "7 to 9": 3}, "modes_that_carry_the_most_heat": [{"branch": 1, "at": "q = (1/17, 1/17, 1/17)", "equivalent_wavevectors": 8, "frequency_cm-1": 27, "speed_km_per_s": 4.1, "lifetime_ps": 51, "percent_of_heat": 4.5}, {"branch": 2, "at": "q = (1/17, 1/17, 1/17)", "equivalent_wavevectors": 8, "frequency_cm-1": 27, "speed_km_per_s": 4.1, "lifetime_ps": 51, "percent_of_heat": 4.5}, {"branch": 3, "at": "q = (2/17, 0, 0)", "equivalent_wavevectors": 6, "frequency_cm-1": 55, "speed_km_per_s": 7.4, "lifetime_ps": 19, "percent_of_heat": 3.8}, {"branch": 3, "at": "q = (1/17, 1/17, 1/17)", "equivalent_wavevectors": 8, "frequency_cm-1": 42, "speed_km_per_s": 6.6, "lifetime_ps": 16, "percent_of_heat": 3.6}, {"branch": 3, "at": "q = (3/17, 1/17, 1/17)", "equivalent_wavevectors": 24, "frequency_cm-1": 85, "speed_km_per_s": 6.9, "lifetime_ps": 6.6, "percent_of_heat": 3.5}, {"branch": 2, "at": "q = (2/17, 2/17, 0)", "equivalent_wavevectors": 12, "frequency_cm-1": 46, "speed_km_per_s": 4.3, "lifetime_ps": 22, "percent_of_heat": 2.4}, {"branch": 3, "at": "q = (2/17, 2/17, 0)", "equivalent_wavevectors": 12, "frequency_cm-1": 69, "speed_km_per_s": 6.5, "lifetime_ps": 7.1, "percent_of_heat": 1.8}, {"branch": 2, "at": "q = (3/17, 1/17, 1/17)", "equivalent_wavevectors": 24, "frequency_cm-1": 46, "speed_km_per_s": 4.2, "lifetime_ps": 9.4, "percent_of_heat": 1.8}], "heat_capacity_weighted_anharmonic_linewidth_percent_of_frequency": 5.3, "cubic_forces_at_classical_thermal_displacements_percent_of_harmonic": 21, "four_phonon_percent_of_heat_carrying_phonons_scattering": 10, "tunnelling_percent_of_conductivity": 8}, "structure": {"cell": {"a": 5.382}, "sites": [["Y", "4a", 0, 0, 0], ["O", "4c", 0.25, 0.25, 0.25], ["F", "4d", 0.75, 0.75, 0.75]], "relaxed_in": "r²SCAN", "starting_structure": "a calculated one from the Materials Project"}, "ground_state": {"method": "r²SCAN", "program": "dft", "energy_above_hull_meV_per_atom": 47, "magnetic_order": "none"}, "notes_on_the_results": {"notes": ["The conductivity would be 11% higher without four-phonon scattering, and 1% lower in the relaxation-time approximation.", "Our own correction for the longest sound waves, which phono3py's mesh samples poorly, gives 9% of the conductivity.", "Tunnelling isn't calculated again for the mean values without four-phonon scattering, with one isotope of each element and in grains, but is held at 0.55 W/(m K).", "By the fitted force constants, the lowest optical mode at Γ is 268 cm⁻¹, with 43% of its kinetic energy on F, 29% on O and 28% on Y; and the lowest mode of the waves that double the cell, at L, is 129 cm⁻¹, moving the atoms mostly across the wavevector, with 94% of its kinetic energy on Y.", "At 600 K its phonons are strongly damped. Heat then also shifts their frequencies, which is left out, and can change the value by a third or more.", "A separate calculation of its harmonic spectrum, by frozen waves, found no imaginary mode at its own wavevectors.", "The remaining notes are on the crystal's structure and ground state.", "The crystal lies 47 meV per atom above another structure of this formula, a measured one (COD 2106385) in space group R-3m."]}, "run_times": {"this_property": ["Drawing of randomly displaced supercells: 1 s on 4 vCPUs (Intel Xeon).", "r²SCAN single point, 82 runs: from 6 s (18 atoms, 2×2×2 k-mesh) to 27 s (30 atoms, 18 k-points) on 4 vCPUs (AMD EPYC), summing to 17 min.", "r²SCAN DFPT permittivity and Born charges with their ground state (3 atoms, 6×6×6 k-mesh, further k-points of its own for the field's response): 7 s on 4 vCPUs (AMD EPYC).", "phono3py and FourPhonon, phonon Boltzmann transport with three-phonon scattering and randomly sampled four-phonon processes, after a fit of force constants to given forces (3 atoms, 4,913 three-phonon q-points): 83 s on 16 vCPUs (AMD EPYC).", "Together these used 90 vCPU-minutes."]}}